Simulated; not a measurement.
{"formula": "CsTlY2S4", "space_group": "P-6m2", "property": "electric field gradients and quadrupole couplings", "method": {"name": "r²SCAN+rVV10", "program": "dft", "known_error": "In our tests on 74 crystals, 83 quadrupole couplings of various elements lay typically 10% from the measured ones, and within 25% four times in five, though small ones can be far off."}, "notes": ["The gradients are for atoms at rest. Vzz is the tensor's principal value of largest size. A coupling is the size of eQVzz/h, for the isotope's tabulated quadrupole moment Q (Stone, IAEA, INDC(NDS)-0833, 2021). A site's number counts its element's sites in the structure's order.", "Spin–orbit coupling is left out, which can move the gradients at and beside Tl. In our tests it moved some heavy elements' by next to nothing, and Bi's in Bi₂Se₃ by over half.", "We haven't compared a gradient at Tl with measurement, so the known error doesn't cover it.", "The remaining notes are on the crystal's structure and ground state.", "The gap in r²SCAN+rVV10 is typically 20 to 30% too narrow, by our tests.", "With spin–orbit coupling a gap in r²SCAN+rVV10 is usually too narrow, so it needn't be nearer the real one than the gap without."], "structure": {"cell": {"a": 4.025, "c": 15.469}, "sites": [["Cs", "1a", 0, 0, 0], ["Tl", "1d", "1/3", "2/3", 0.5], ["Y", "2i", "2/3", "1/3", 0.2601], ["S", "2g", 0, 0, 0.3557], ["S", "2h", "1/3", "2/3", 0.1641]], "relaxed_in": "r²SCAN+rVV10", "starting_structure": "a calculated one from the Open Quantum Materials Database"}, "values": {"sites": {"Cs": {"Vzz_1e21_V_per_m2": -18.9, "asymmetry": 0.0, "isotope": "133Cs", "quadrupole_coupling_size_MHz": 1.57, "highest_NQR_line_MHz": 0.336}, "Tl": {"Vzz_1e21_V_per_m2": -7.99, "asymmetry": 0.0}, "Y": {"Vzz_1e21_V_per_m2": 2.05, "asymmetry": 0.0}, "S1": {"Vzz_1e21_V_per_m2": 0.77, "asymmetry": 0.0, "Vzz_axis": "along c", "isotope": "33S", "quadrupole_coupling_size_MHz": 1.29, "highest_NQR_line_MHz": 0.645}, "S2": {"Vzz_1e21_V_per_m2": -0.057, "asymmetry": 0.0, "Vzz_axis": "along c", "isotope": "33S", "quadrupole_coupling_size_MHz": 0.096, "highest_NQR_line_MHz": 0.048}}}, "ground_state": {"method": "r²SCAN+rVV10", "program": "dft", "energy_above_hull_meV_per_atom": 2, "magnetic_order": "none"}, "notes_on_the_results": {"notes": ["By Löwdin's projections, S1's p orbital along the axis of Vzz holds 1.57 electrons, and the two across it 1.61 each on average; S2's p orbital along the axis of Vzz holds 1.59 electrons, and the two across it 1.61 each on average. These counts move charge from anions to cations, so they compare only between sites with like neighbours, and to about 0.03 electron. In our tests an imbalance of under 0.2 electron followed the gradient poorly."]}, "run_times": {"this_property": ["r²SCAN+rVV10 single point with electric field gradients (8 atoms, 243 k-points): 19 s on 4 vCPUs (Intel Xeon).", "r²SCAN+rVV10 single point (8 atoms, 243 k-points): 22 s on 4 vCPUs (Intel Xeon).", "Together these used 2.7 vCPU-minutes."]}}